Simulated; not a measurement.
{"material": "amorphous SiO₂/largely crystalline HfO₂ with an oxide layer of 75% Ce and 25% Eu", "family": "dipole layers between amorphous silica and largely crystalline hafnia", "design": {"dopant": "Eu", "codopant": "Ce", "share": 75}, "added_cations_1e14_per_cm2": {"Ce": 5.44, "Eu": 1.81}, "method": "Learned potentials made this structure. NEP89 quenched the two films, and PET-MAD relaxed them, and then, with every mass set to 25 u, melted the middle of the stack at 5000 K, held it at 3200 K for 4.5 ps, cooled it to 1400 K in 9 ps and then to 100 K, and relaxed it. r²SCAN in VASP at 420 eV (PAW, Γ point, dipole correction) then relaxed it for up to 12 steps, towards 0.12 eV/Å. Atoms tagged 0 stayed where the potentials put them, and those tagged 2 moved as one body. A threshold shift is the vacuum step of a blank, which is the same stack with a layer of HfO₂, less this stack's. The learned potential is poor for open 4f shells, so it melted Y in place of Eu, and only the DFT relaxation tells the two apart. There Eu is trivalent, with its 4f electrons held in the core, so their levels are left out of the gap. Our DFT code has no PAW file of Eu, Gd or Yb with 4f in the core, so VASP calculated these cells. The undoped ones are our DFT code's.", "check_against_measurements": "This method missed its check: for six elements, differences between mean shifts were 0.32 V off, where 0.25 was allowed and predicting no change gives 0.44. That supports a large change's direction, and not its size. The other quantities are unchecked. No measured shift was compared for Ce. No measured shift was compared for Eu.", "limits": "There is no silicon channel, gate metal or fixed charge, and the layer was put at the interface by hand. The potentials have no explicit long-range electrostatics. PET-MAD's energies favour large dipoles more than r²SCAN's do, so it probably exaggerates differences between layers. The slab's free faces can set its gap. The melt's height is fixed by an assumed volume for each oxide, which the added thickness mostly repeats.", "note": "This is one small glass. Its step scatters from glass to glass by 0.6 to 1.2 V, depending on the layer, so only the mean of many is a prediction. A state's shares are of its weight inside VASP's PAW spheres, and another division would give other shares.", "zero_of_the_shifts": "The blank only adds HfO₂ to HfO₂, which should shift nothing, yet its vacuum step lies 0.26 ± 0.05 V from that of the stack with no layer, for an unknown cause. So the zero of these shifts is unsure by about that much, and those from the blank were mostly more negative than the measured ones.", "threshold_shift_of_all_cells_V": {"mean": -0.483, "standard_error": 0.062, "cells": 123, "mean_from_the_stack_with_no_layer": -0.203}, "r2SCAN": {"vacuum_step_hafnia_less_silica_eV": -0.853, "slab_gap_eV": 1.072, "highest_filled_state_shares": {"O": 0.91, "Si": 0.01, "Hf": 0.05, "Ce": 0.02, "Eu": 0.01}, "lowest_empty_state_shares": {"O": 0.0, "Si": 0.0, "Hf": 0.0, "Ce": 1.0, "Eu": 0.0}, "threshold_shift_V": -0.423, "largest_force_left_eV_per_angstrom": 0.155, "dopants": {"Ce": {"effective_coordination_number": 4.51, "oxygen_bond_angstrom": 2.195, "share_of_its_oxygens_on_Si": 0.46, "share_of_its_oxygens_on_Hf": 0.46}, "Eu": {"effective_coordination_number": 5.31, "oxygen_bond_angstrom": 2.334, "share_of_its_oxygens_on_Si": 0.5, "share_of_its_oxygens_on_Hf": 0.58}}, "Si_O_Si_bridges": 39, "oxygens_on_one_Si": 18, "O_O_bonds": 0}, "structure_from_the_learned_potentials": {"cell_angstrom": [10.5, 10.5, 30.0], "elements": "O O O O O O Si O Si Si Si O O O O O Si Si Si O O O O O O Si Si Si O O O Si O O O O Si O O O O Si O O O O Si Si O O Si Si O O Si O O O O O Si Si Si Si O O O Si O O O Si O O Hf O O Hf Hf Hf O O O Hf O O O O Hf O O O Hf O O Hf O O O O Hf O Hf O O Hf O O O O O O Hf Hf Hf O Hf Hf O O O Hf Hf O Hf O O O Hf O Hf O O O O O O O O Hf Hf O O Hf O O Ce O O Eu O O O Ce O O O Ce Ce Ce O O Ce Eu O O O", "tags": "01000110010010111010110110011101111010000110111101110000110000011010101022221112112112212212212122211122122221112211111112221112121121212122221111111111111111111111111", "positions_angstrom": [[2.609, 7.785, 8.475], [7.121, 6.146, 12.404], [5.663, 5.964, 8.692], [4.306, 8.141, 6.527], [8.296, 1.01, 6.364], [8.344, 8.422, 11.925], [8.849, 2.306, 11.195], [8.242, 5.737, 7.687], [5.286, 4.387, 8.626], [0.707, 5.92, 11.407], [10.488, 8.053, 6.641], [6.395, 3.799, 7.617], [5.008, 2.572, 12.523], [2.153, 3.563, 5.907], [5.229, 3.721, 10.104], [1.086, 9.728, 9.827], [7.108, 8.711, 15.904], [8.825, 5.439, 6.201], [1.264, 8.172, 9.323], [3.838, 4.085, 7.964], [5.011, 1.089, 10.451], [8.493, 1.68, 19.872], [0.274, 1.742, 6.197], [7.268, 2.366, 10.967], [5.019, 6.117, 15.087], [6.728, 1.001, 6.694], [0.624, 3.317, 6.441], [4.191, 4.896, 15.778], [7.769, 6.884, 9.935], [9.609, 0.859, 10.953], [6.477, 1.127, 8.322], [5.843, 0.153, 9.435], [2.934, 4.472, 14.808], [7.045, 9.916, 10.21], [6.819, 7.38, 16.726], [6.797, 8.0, 7.711], [0.517, 3.408, 9.573], [1.538, 8.068, 6.123], [9.853, 0.628, 8.391], [2.889, 5.972, 6.452], [6.051, 10.086, 6.27], [6.508, 2.813, 16.411], [1.192, 1.928, 9.818], [4.785, 4.361, 5.547], [2.457, 7.732, 15.261], [6.005, 1.861, 17.619], [5.668, 2.465, 11.051], [0.208, 0.597, 9.766], [9.567, 6.902, 5.903], [1.208, 4.569, 10.527], [7.135, 9.52, 11.795], [8.227, 6.859, 11.477], [9.976, 4.324, 5.871], [4.895, 9.647, 8.592], [7.15, 6.618, 8.504], [6.222, 2.207, 5.71], [1.336, 5.696, 12.872], [1.237, 7.233, 10.628], [7.487, 4.775, 5.438], [0.604, 3.731, 7.995], [3.409, 4.463, 6.43], [5.507, 8.925, 7.273], [6.265, 3.812, 5.996], [10.323, 2.737, 13.788], [1.28, 2.728, 13.076], [0.049, 7.833, 8.293], [9.173, 2.877, 12.665], [2.859, 7.511, 6.892], [9.614, 6.045, 11.563], [9.984, 9.557, 6.292], [7.233, 0.253, 12.796], [9.77, 0.587, 6.784], [8.87, 3.594, 22.548], [1.877, 8.845, 22.555], [7.12, 10.259, 23.033], [3.62, 1.199, 24.562], [0.106, 4.816, 20.926], [7.176, 0.568, 18.815], [1.826, 3.532, 20.488], [5.372, 2.346, 24.136], [3.315, 1.02, 14.545], [4.961, 7.332, 18.564], [3.626, 8.89, 24.513], [10.395, 0.721, 18.872], [1.754, 10.341, 18.963], [1.874, 6.123, 22.745], [7.123, 6.45, 24.557], [7.01, 7.34, 20.365], [7.122, 5.009, 23.032], [1.873, 3.595, 22.551], [7.644, 3.936, 16.748], [5.375, 3.592, 22.549], [3.622, 10.258, 23.037], [1.898, 7.385, 18.725], [8.872, 8.843, 22.551], [3.534, 6.0, 19.214], [0.124, 6.45, 24.56], [5.371, 0.872, 22.748], [7.123, 1.2, 24.558], [0.077, 10.031, 20.859], [9.726, 3.536, 16.951], [0.19, 7.508, 20.639], [8.871, 2.347, 24.133], [3.624, 3.641, 24.507], [0.113, 10.209, 16.681], [1.874, 7.594, 24.137], [1.873, 0.873, 22.747], [0.122, 1.201, 24.56], [3.624, 6.448, 24.558], [1.854, 4.792, 18.995], [8.899, 9.817, 18.864], [7.002, 1.813, 15.199], [0.122, 10.26, 23.036], [3.623, 5.009, 23.032], [8.818, 8.512, 20.385], [8.859, 1.592, 17.393], [5.316, 3.486, 20.42], [0.209, 6.134, 19.099], [7.179, 4.372, 20.791], [3.573, 7.476, 20.672], [5.794, 1.627, 20.041], [5.373, 7.595, 24.133], [1.872, 2.346, 24.135], [0.122, 8.891, 24.511], [5.392, 8.515, 20.436], [3.63, 4.773, 20.958], [5.725, 8.937, 14.971], [8.872, 0.87, 22.745], [1.824, 8.767, 20.368], [5.371, 8.844, 22.549], [8.912, 0.272, 15.791], [7.134, 9.874, 20.86], [5.373, 6.121, 22.743], [9.286, 4.421, 18.751], [7.12, 8.892, 24.508], [0.358, 2.279, 20.158], [7.122, 3.643, 24.51], [3.643, 10.02, 20.845], [0.12, 3.642, 24.507], [0.122, 5.01, 23.033], [8.873, 7.595, 24.136], [8.873, 6.122, 22.746], [5.501, 9.771, 18.833], [8.999, 3.434, 20.482], [9.476, 3.305, 10.058], [3.435, 5.705, 16.985], [1.844, 0.729, 15.845], [7.222, 10.062, 16.841], [8.467, 8.92, 15.051], [7.078, 6.068, 18.452], [8.994, 7.104, 18.811], [3.41, 2.491, 19.912], [10.224, 3.885, 14.945], [3.914, 0.7, 18.926], [0.817, 2.247, 17.356], [4.045, 5.552, 12.213], [5.665, 8.821, 12.107], [4.193, 8.047, 16.616], [1.258, 6.048, 15.245], [2.982, 3.878, 12.59], [5.232, 4.752, 18.895], [5.116, 3.596, 15.959], [5.326, 6.998, 13.133], [5.522, 0.753, 14.002], [10.187, 1.308, 14.572], [3.5, 10.054, 16.901], [0.166, 5.539, 16.945]]}, "structure_after_r2SCAN": {"cell_angstrom": [10.5, 10.5, 30.0], "elements": "O O O O O O Si O Si Si Si O O O O O Si Si Si O O O O O O Si Si Si O O O Si O O O O Si O O O O Si O O O O Si Si O O Si Si O O Si O O O O O Si Si Si Si O O O Si O O O Si O O Hf O O Hf Hf Hf O O O Hf O O O O Hf O O O Hf O O Hf O O O O Hf O Hf O O Hf O O O O O O Hf Hf Hf O Hf Hf O O O Hf Hf O Hf O O O Hf O Hf O O O O O O O O Hf Hf O O Hf O O Ce O O Eu O O O Ce O O O Ce Ce Ce O O Ce Eu O O O", "tags": "01000110010010111010110110011101111010000110111101110000110000011010101022221112112112212212212122211122122221112211111112221112121121212122221111111111111111111111111", "positions_angstrom": [[2.609, 7.785, 8.475], [7.177, 6.133, 12.446], [5.663, 5.964, 8.692], [4.306, 8.141, 6.527], [8.296, 1.01, 6.364], [8.394, 8.405, 11.884], [8.883, 2.279, 11.223], [8.242, 5.737, 7.687], [5.286, 4.387, 8.626], [0.755, 5.898, 11.41], [10.488, 8.053, 6.641], [6.395, 3.799, 7.617], [5.078, 2.595, 12.532], [2.153, 3.563, 5.907], [5.253, 3.697, 10.095], [1.096, 9.718, 9.818], [7.233, 8.704, 15.884], [8.825, 5.439, 6.201], [1.268, 8.162, 9.326], [3.838, 4.085, 7.964], [5.031, 1.085, 10.463], [8.654, 1.5, 19.923], [0.274, 1.742, 6.197], [7.307, 2.339, 10.978], [5.216, 5.984, 15.074], [6.728, 1.001, 6.694], [0.624, 3.317, 6.441], [4.378, 4.754, 15.739], [7.774, 6.827, 9.946], [9.639, 0.835, 10.964], [6.477, 1.127, 8.322], [5.85, 0.149, 9.434], [3.128, 4.342, 14.745], [7.058, 9.9, 10.185], [6.964, 7.354, 16.686], [6.797, 8.0, 7.711], [0.534, 3.398, 9.571], [1.538, 8.068, 6.123], [9.853, 0.628, 8.391], [2.889, 5.972, 6.452], [6.051, 10.086, 6.27], [6.743, 2.768, 16.48], [1.211, 1.916, 9.8], [4.785, 4.361, 5.547], [2.657, 7.558, 15.261], [6.256, 1.83, 17.702], [5.715, 2.453, 11.051], [0.221, 0.588, 9.759], [9.567, 6.902, 5.903], [1.242, 4.567, 10.499], [7.153, 9.467, 11.759], [8.263, 6.83, 11.479], [9.976, 4.324, 5.871], [4.895, 9.647, 8.592], [7.15, 6.618, 8.504], [6.222, 2.207, 5.71], [1.416, 5.644, 12.86], [1.274, 7.226, 10.638], [7.487, 4.775, 5.438], [0.604, 3.731, 7.995], [3.409, 4.463, 6.43], [5.507, 8.925, 7.273], [6.265, 3.812, 5.996], [10.4, 2.692, 13.779], [1.303, 2.73, 12.969], [0.049, 7.833, 8.293], [9.19, 2.822, 12.712], [2.859, 7.511, 6.892], [9.663, 6.029, 11.568], [9.984, 9.557, 6.292], [7.188, 0.198, 12.762], [9.77, 0.587, 6.784], [9.045, 3.388, 22.525], [2.052, 8.639, 22.532], [7.296, 10.052, 23.01], [3.796, 0.993, 24.539], [0.287, 4.636, 20.918], [7.309, 0.423, 18.891], [1.996, 3.378, 20.474], [5.547, 2.14, 24.113], [3.364, 1.041, 14.46], [5.134, 7.166, 18.547], [3.801, 8.684, 24.49], [10.537, 0.491, 18.928], [1.92, 10.153, 18.961], [2.049, 5.917, 22.722], [7.298, 6.243, 24.534], [7.189, 7.184, 20.346], [7.297, 4.802, 23.008], [2.048, 3.389, 22.527], [7.835, 3.928, 16.796], [5.551, 3.386, 22.526], [3.797, 10.052, 23.013], [2.09, 7.231, 18.727], [9.047, 8.636, 22.528], [3.713, 5.816, 19.197], [0.299, 6.243, 24.536], [5.546, 0.665, 22.724], [7.298, 0.994, 24.534], [0.231, 9.862, 20.821], [9.958, 3.436, 16.968], [0.371, 7.347, 20.644], [9.047, 2.14, 24.11], [3.799, 3.434, 24.484], [0.214, 10.162, 16.726], [2.05, 7.388, 24.114], [2.048, 0.666, 22.724], [0.297, 0.994, 24.537], [3.8, 6.241, 24.535], [2.029, 4.654, 18.998], [9.017, 9.659, 18.87], [7.309, 1.773, 15.283], [0.298, 10.053, 23.012], [3.798, 4.802, 23.008], [8.98, 8.335, 20.377], [9.104, 1.56, 17.445], [5.48, 3.319, 20.406], [0.4, 5.989, 19.12], [7.353, 4.178, 20.747], [3.761, 7.287, 20.653], [5.911, 1.434, 20.088], [5.548, 7.389, 24.11], [2.048, 2.139, 24.112], [0.297, 8.685, 24.488], [5.569, 8.339, 20.424], [3.802, 4.595, 20.938], [5.824, 8.904, 14.978], [9.048, 0.664, 22.722], [2.013, 8.573, 20.365], [5.546, 8.637, 22.525], [9.027, 0.28, 15.826], [7.289, 9.698, 20.844], [5.548, 5.914, 22.72], [9.508, 4.281, 18.756], [7.295, 8.685, 24.484], [0.54, 2.14, 20.047], [7.298, 3.436, 24.486], [3.802, 9.823, 20.839], [0.295, 3.436, 24.483], [0.298, 4.804, 23.009], [9.048, 7.389, 24.113], [9.049, 5.916, 22.722], [5.646, 9.602, 18.818], [9.175, 3.269, 20.462], [9.508, 3.289, 10.092], [3.621, 5.525, 16.965], [1.95, 0.637, 15.841], [7.353, 10.024, 16.866], [8.556, 8.978, 14.996], [7.275, 5.884, 18.383], [9.203, 6.964, 18.807], [3.576, 2.378, 19.833], [10.357, 3.847, 14.936], [4.043, 0.527, 18.952], [1.106, 2.238, 17.176], [4.093, 5.516, 12.165], [5.722, 8.681, 12.033], [4.394, 7.954, 16.646], [1.442, 5.899, 15.243], [3.061, 3.81, 12.535], [5.38, 4.583, 18.886], [5.323, 3.448, 15.911], [5.35, 6.946, 13.131], [5.612, 0.819, 14.14], [10.308, 1.27, 14.583], [3.683, 9.975, 16.84], [0.379, 5.418, 16.954]]}, "run_times": ["melt and quench of 2 cells with the learned potential PET-MAD, 64 runs (167 atoms): 2,068 to 5,262 s each on 4 vCPUs (AMD EPYC, Intel Xeon).", "r²SCAN relaxation in VASP, 128 runs (167 atoms): 1,281 to 13,931 s each on 16 vCPUs (AMD EPYC, Intel Xeon).", "HSE06 single point in VASP, 4 runs (167 atoms): 1,666 to 3,541 s each on 16 vCPUs (AMD EPYC, Intel Xeon)."]}